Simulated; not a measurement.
{"formula": "MgBeSe2", "space_group": "I-42d", "property": "point defect", "of": {"defect": "interstitial Mg"}, "method": {"name": "r²SCAN supercell at one k-point, searched from several starting structures in PBEsol, corrected for its size, and set against HSE06's band edges", "program": "VASP 6.6.1, with our DFT code for the band edges and the permittivity, and pydefect 0.10.1 for the correction"}, "notes": ["Charges from +2 to 0 were calculated, in a supercell of 48 atoms whose images lie 10.4 Å apart. There, at one mean-value k-point, away from Γ, VASP relaxed 18 defect structures with PBEsol, and then, with r²SCAN, the best at each charge that the defect held. A relaxation stops, often at its first step in the second functional, once it is predicted to gain under 4 meV more in the first or 8 meV in the second, and that gain is counted. One that runs out of steps may have up to 50 meV left. The size correction (after Kumagai and Oba) uses a static permittivity of 7.5 to 7.7 by axis.", "Only its likeliest places were calculated, so a lower one may have been missed. Only the nearest neighbours are listed, so longer bonds may be left out. HSE06 often makes so wide a gap too narrow, by a few tenths of an eV or, in the widest, by over 2 eV, so levels may lie further from one edge or both than is given, and one just inside the true gap may be missed. The edges' error also passes into the formation energies of charged states, and of those with a shallow or localised carrier.", "The remaining notes are on the crystal's structure and ground state.", "The gap in r²SCAN is typically 20 to 30% too narrow, by our tests."], "structure": {"cell": {"a": 5.644, "c": 10.715}, "sites": [["Mg", "4a", 0, 0, 0], ["Be", "4b", 0, 0, 0.5], ["Se", "8d", 0.2962, 0.25, 0.125]], "relaxed_in": "r²SCAN", "starting_structure": "a calculated one from the Alexandria database"}, "values": {"host_band_gap_eV": 3.65, "stable_charges": [2, 0], "further_charges_may_be_stable": true, "transition_levels": [{"charges": "+2/0", "above_valence_band_eV": 2.41, "below_conduction_band_eV": 1.23}], "formation_energy_with_fermi_level_at_valence_band_top_eV": {"+2": -1.3, "+1": 1.11, "0": 3.52}, "formation_energy_with_fermi_level_in_mid_gap_eV": 2.34, "growth_for_these_energies": {"favours_the_defect": "most", "chemical_potentials_from_elements_at_0_K_eV": {"Mg": -1.07}, "in_equilibrium_with": ["the phases into which the crystal would decompose, in its place", "elemental Be", "solid BeSe from the Materials Project", "solid MgSe from the Materials Project"]}, "opposite_growth": {"chemical_potentials_from_elements_at_0_K_eV": {"Mg": -2.91}, "in_equilibrium_with": ["the phases into which the crystal would decompose, in its place", "solid MgSe from the Materials Project", "solid MgSe₂ from the Materials Project"], "adds_to_formation_energy_eV": 1.84}, "capture_of_a_carrier": {"charge_before": 0, "captures": "hole", "zero_phonon_line_eV": 2.41, "relaxation_energy_eV": 0.74, "mean_phonon_energy_meV": 42, "huang_rhys_factor": 17.6, "classical_barrier_to_nonradiative_capture_eV": 0.96, "emission_peak_if_radiative_eV": 1.68, "emission_width_at_300_K_eV": 0.51}}, "ground_state": {"method": "r²SCAN", "program": "our DFT code", "energy_above_hull_meV_per_atom": 44, "magnetic_order": "none"}, "notes_on_the_results": {"notes": ["Aligned by the mean electrostatic potential, HSE06's valence-band top lies 0.34 eV below r²SCAN's, and its conduction-band bottom 0.06 eV above r²SCAN's, whose gap is 3.26 eV with the supercell's settings. Unless it is said below, a deep level stays put while those edges move, so its depth changes by that edge's shift.", "The level (+2/0) takes more than one electron at once, but there the charge +1 lies 0.00 eV higher, so near that a negative U isn't shown.", "At a charge of +2, it has 4 Se at 2.44 to 2.56 Å, and one Be atom has moved 2.9 Å away from it. At a charge of 0, it has 4 Se at 2.49 to 2.64 Å and 1 Be at 2.56 Å, and one Be atom has moved 2.9 Å away from it.", "These energies put the crystal 44 meV per atom above its competing phases of other formulas, so it is taken as level with them, which narrows the chemical potentials' range or fixes them. From its element at 0 K, whatever else that would form, it costs 1.07 eV less.", "At a charge of 0 the defect can capture a hole from the valence-band top, which frees 2.41 eV. The atoms then move, and give 0.74 eV to phonons, so the emission peaks at 1.68 eV. Of that relaxation, 0.10 eV is the correction for the cell's size, mostly for the ions' polarisation beyond it. The motion and its forces are only those within the cell. By the forces that set off that motion, the phonons' mean energy is 42 meV, and so the Huang–Rhys factor is 18. That makes the band 0.41 eV wide at half its height in the cold, and 0.51 eV at 300 K. The two states' parabolas cross 0.96 eV up, which is the classical barrier to capture without light. Any error in HSE06's gap passes into these energies. This capture is at the level (+1/0), 2.41 eV above the valence-band top and 1.24 eV below the conduction-band bottom. That isn't among the levels above, since the state at a charge of +1 misses being stable by 0.00 eV where it comes nearest. In that state, with one unpaired electron and 57% of the atoms' spin on one Be, it has 4 Se at 2.48 to 2.61 Å and 1 Be at 2.77 Å, and one Be atom has moved 2.8 Å away from it. Stiff modes rule the phonons' mean energy, so the Huang–Rhys factor is a lower bound. In our tests in GaN, this method's emission peaks were 0.15 to 0.9 eV too low.", "No run was made at a negative charge, since the search stops where PBEsol shows no level of the defect's own for more electrons, so such a state isn't ruled out. At charges of +2 and 0, six of the structures began with this Mg exchanged with a nearby Be. Low-lying results were relaxed at neighbouring charges too. The promising ones were relaxed with r²SCAN too, and were to count only where they lay over 0.05 eV below the best other structure. In VASP's runs with r²SCAN, those led to a lower structure than the rest of the search did, by 0.10 eV at +2, 0.63 eV at +1 and 1.68 eV at 0. At +2, +1 and 0 this Mg has taken the place of one Be, and lies 0.12 to 0.42 Å from that site. So the defect is there really Mg on Be's site, with an interstitial Be 2.56 to 2.99 Å away. At +2 that Be has 4 Se at 2.28 to 2.32 Å. No barrier between the forms was calculated, so a higher one may persist, with other levels. Once this Mg has the site of one Be, and that atom lies about 4.3 Å away or more, the two are taken as separate defects, and aren't counted here. In PBEsol such a pair lies below the structure that is counted, by about 0.2 eV at +2, with the Be 4.9 Å away. So there, and perhaps at other charges, the defect is only metastable. Once it has parted, its energies, levels and stable charges would be those two defects', and not these.", "Where this defect's charge is +2, an atom has left its site, or a carrier lies some way off, so the defect has no clear centre. The size correction's point charge is then put at whichever of several places, among the defect's parts, makes the correction largest. One point charge describes so extended a defect only roughly, so that energy and its levels are less sure.", "With the Fermi level less than 0.65 eV above the valence-band top its energy is below zero, so it would form until it had pushed the Fermi level back."], "on_the_method": {"known_error": "This sort of defect wasn't checked systematically, but donors' levels deeper than 0.1 eV were 0.4 eV from measured ones on average, and anion vacancies' 0.6 eV; formation energies were 0.5 eV off for Schottky and Frenkel pairs, nearly all in halides, and a like calculation of neutral oxygen vacancies was 0.8 eV off."}}, "run_times": {"this_property": ["Our DFT code, r²SCAN single point (8 atoms, 75 k-points): 3 s on 4 vCPUs (Intel Xeon 6975P-C).", "Our DFT code, HSE06 single point with band energies (8 atoms, 32 k-points, bands at 1 k-point): 23 s on 16 vCPUs (AMD EPYC).", "Our DFT code, r²SCAN single point with band energies (8 atoms, 5×5×5 k-mesh, bands at 4 k-points): 10 s on 4 vCPUs (AMD EPYC).", "Our DFT code, r²SCAN DFPT Γ-point phonons, permittivity and Born charges with their ground state (8 atoms, 75 k-points, further k-points of its own for the field's response): 20 s on 16 vCPUs (AMD EPYC).", "pydefect, finite-size charge corrections, 22 runs: 2 to 4 s each on 4 vCPUs, summing to 66 s.", "Its runs, timed or not, include those on the perfect crystal, and any on an element, but not those behind its hull of competing phases."]}}